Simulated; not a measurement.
{"material": "amorphous SiO₂/largely crystalline HfO₂ with an oxide layer of 75% Gd and 25% Ca", "family": "dipole layers between amorphous silica and largely crystalline hafnia", "design": {"dopant": "Gd", "codopant": "Ca", "share": 25}, "added_cations_1e14_per_cm2": {"Ca": 1.81, "Gd": 5.44}, "method": "Learned potentials made this structure. NEP89 quenched the two films, and PET-MAD relaxed them, and then, with every mass set to 25 u, melted the middle of the stack at 5000 K, held it at 3200 K for 4.5 ps, cooled it to 1400 K in 9 ps and then to 100 K, and relaxed it. r²SCAN in VASP at 420 eV (PAW, Γ point, dipole correction) then relaxed it for up to 12 steps, towards 0.12 eV/Å. Atoms tagged 0 stayed where the potentials put them, and those tagged 2 moved as one body. A threshold shift is the vacuum step of a blank, which is the same stack with a layer of HfO₂, less this stack's. The learned potential is poor for open 4f shells, so it melted Y in place of Gd, and only the DFT relaxation tells the two apart. There Gd is trivalent, with its 4f electrons held in the core, so their levels are left out of the gap. Our DFT code has no PAW file of Eu, Gd or Yb with 4f in the core, so VASP calculated these cells. The undoped ones are our DFT code's.", "check_against_measurements": "This method missed its check: for six elements, differences between mean shifts were 0.32 V off, where 0.25 was allowed and predicting no change gives 0.44. That supports a large change's direction, and not its size. The other quantities are unchecked. No measured shift was compared for Ca. Measured with Gd alone, in other stacks: about −0.35 V from a cap of unknown dose, though +0.11 V without the gate's silicon overlayer (Caraveo-Frescas et al., Applied Physics Letters, 2012).", "limits": "There is no silicon channel, gate metal or fixed charge, and the layer was put at the interface by hand. The potentials have no explicit long-range electrostatics. PET-MAD's energies favour large dipoles more than r²SCAN's do, so it probably exaggerates differences between layers. The slab's free faces can set its gap. The melt's height is fixed by an assumed volume for each oxide, which the added thickness mostly repeats.", "note": "This is one small glass. Its step scatters from glass to glass by 0.6 to 1.2 V, depending on the layer, so only the mean of many is a prediction. A state's shares are of its weight inside VASP's PAW spheres, and another division would give other shares.", "zero_of_the_shifts": "The blank only adds HfO₂ to HfO₂, which should shift nothing, yet its vacuum step lies 0.26 ± 0.05 V from that of the stack with no layer, for an unknown cause. So the zero of these shifts is unsure by about that much, and those from the blank were mostly more negative than the measured ones.", "threshold_shift_of_all_cells_V": {"mean": -0.67, "standard_error": 0.079, "cells": 127, "mean_from_the_stack_with_no_layer": -0.409}, "r2SCAN": {"vacuum_step_hafnia_less_silica_eV": 0.058, "slab_gap_eV": 3.726, "highest_filled_state_shares": {"O": 0.94, "Si": 0.0, "Hf": 0.06, "Gd": 0.0, "Ca": 0.0}, "lowest_empty_state_shares": {"O": 0.53, "Si": 0.4, "Hf": 0.03, "Gd": 0.04, "Ca": 0.01}, "threshold_shift_V": -1.033, "largest_force_left_eV_per_angstrom": 0.064, "dopants": {"Ca": {"effective_coordination_number": 4.94, "oxygen_bond_angstrom": 2.345, "share_of_its_oxygens_on_Si": 0.33, "share_of_its_oxygens_on_Hf": 0.56}, "Gd": {"effective_coordination_number": 5.47, "oxygen_bond_angstrom": 2.31, "share_of_its_oxygens_on_Si": 0.27, "share_of_its_oxygens_on_Hf": 0.64}}, "Si_O_Si_bridges": 45, "oxygens_on_one_Si": 6, "O_O_bonds": 0}, "structure_from_the_learned_potentials": {"cell_angstrom": [10.5, 10.5, 29.0], "elements": "O O O O O O Si O Si Si Si O O O O O Si Si Si O O O O O O Si Si Si O O O Si O O O O Si O O O O Si O O O O Si Si O O Si Si O O Si O O O O O Si Si Si Si O O O Si O O O Si O O Hf O O Hf O Hf O O O Hf O Hf O O O O Hf O Hf Hf Hf Hf O O O O O O Hf O O O Hf O Hf O O O O Hf O O Hf Hf O O O Hf O O Hf O Hf O O O Hf Hf O O O Hf Hf O O O O Hf O O O Gd O O Gd O O Gd Gd O O Ca Ca O O O O Gd Gd", "tags": "1011100110110100010100100110001000010111100100001000111100111110010101012111221222212211122121112112112221111211222212122112211221112212211122211111111111111111111", "positions_angstrom": [[7.921, 2.748, 9.538], [5.072, 6.774, 6.406], [5.497, 3.735, 10.0], [1.932, 2.916, 15.476], [0.285, 8.436, 11.948], [7.881, 7.636, 6.068], [1.552, 8.604, 6.411], [5.514, 6.263, 9.869], [4.52, 5.043, 9.601], [4.148, 9.952, 6.244], [8.04, 0.666, 11.702], [6.014, 8.556, 10.94], [2.979, 3.093, 6.313], [4.053, 5.322, 13.383], [3.766, 5.393, 8.136], [9.77, 1.144, 8.5], [4.413, 2.364, 6.544], [8.243, 10.417, 14.654], [8.202, 1.289, 8.904], [3.387, 5.061, 10.762], [1.189, 4.68, 7.895], [5.832, 3.13, 6.236], [1.796, 0.081, 12.051], [2.469, 7.542, 7.276], [9.342, 5.638, 5.347], [0.609, 6.9, 11.471], [3.311, 0.644, 11.828], [9.357, 4.074, 5.794], [6.7, 7.83, 8.26], [0.802, 9.751, 7.274], [0.945, 6.672, 9.9], [0.252, 5.694, 8.756], [4.373, 0.968, 5.696], [9.897, 6.681, 7.755], [2.63, 5.498, 5.812], [8.004, 6.971, 10.295], [3.447, 0.871, 8.698], [7.124, 2.055, 11.806], [0.592, 9.847, 9.84], [7.606, 4.583, 11.374], [9.726, 6.126, 11.972], [7.42, 2.819, 6.516], [1.883, 1.278, 8.514], [3.777, 7.486, 11.735], [0.444, 3.66, 5.706], [4.423, 2.023, 8.133], [1.805, 4.212, 6.438], [0.62, 0.262, 8.514], [8.561, 1.467, 15.085], [3.784, 10.035, 7.836], [9.432, 7.019, 6.215], [6.34, 7.835, 6.682], [4.326, 10.001, 12.527], [9.649, 4.915, 9.675], [6.543, 7.477, 9.825], [1.156, 7.183, 15.435], [8.34, 2.939, 5.108], [7.462, 1.465, 7.45], [5.439, 8.069, 13.671], [3.726, 0.598, 10.258], [3.303, 5.979, 12.116], [8.701, 5.604, 10.794], [4.954, 8.493, 12.196], [3.541, 6.37, 6.861], [8.438, 3.956, 7.192], [7.788, 0.228, 10.098], [2.795, 9.296, 5.538], [6.927, 3.272, 10.682], [5.598, 9.187, 6.118], [7.66, 10.36, 13.078], [0.24, 7.899, 5.672], [0.441, 10.0, 11.434], [7.74, 3.112, 21.874], [3.867, 4.938, 16.236], [2.514, 6.805, 19.695], [8.83, 6.82, 17.852], [7.74, 10.113, 21.874], [3.902, 1.358, 22.371], [8.219, 3.271, 17.529], [1.236, 6.607, 23.466], [7.784, 1.36, 23.831], [10.268, 6.609, 22.072], [10.267, 3.109, 22.074], [7.977, 3.075, 19.647], [2.531, 4.858, 23.842], [1.237, 3.107, 23.466], [1.074, 8.253, 20.168], [3.434, 3.034, 18.505], [9.192, 1.409, 20.192], [7.784, 4.859, 23.829], [6.491, 3.106, 23.461], [6.752, 8.91, 18.625], [9.154, 4.858, 22.358], [1.92, 3.582, 19.805], [8.19, 5.239, 16.695], [8.295, 10.091, 19.582], [0.09, 1.357, 23.887], [5.165, 1.666, 14.819], [6.966, 10.086, 15.649], [5.344, 1.356, 23.892], [9.93, 4.843, 15.744], [6.315, 5.613, 17.366], [1.237, 10.106, 23.467], [0.09, 4.858, 23.888], [2.49, 6.611, 21.885], [7.745, 6.896, 15.464], [4.77, 4.687, 18.188], [8.954, 4.832, 20.085], [5.072, 1.722, 19.043], [10.266, 10.107, 22.075], [2.658, 10.181, 15.678], [1.325, 0.45, 18.323], [5.015, 10.107, 22.079], [6.49, 6.606, 23.46], [2.531, 1.361, 23.843], [5.343, 8.356, 23.892], [4.746, 8.597, 18.274], [9.154, 1.358, 22.359], [9.118, 9.663, 17.785], [2.489, 3.112, 21.883], [7.741, 6.611, 21.874], [9.984, 6.632, 19.571], [4.143, 6.625, 18.437], [2.532, 8.36, 23.84], [3.903, 8.357, 22.369], [9.02, 8.32, 20.264], [7.741, 8.478, 16.865], [5.344, 4.857, 23.892], [7.783, 8.359, 23.828], [6.862, 4.24, 15.168], [2.192, 9.895, 19.786], [6.746, 2.414, 15.797], [0.089, 8.356, 23.888], [5.015, 3.107, 22.079], [9.696, 0.51, 11.791], [6.491, 10.106, 23.461], [9.154, 8.357, 22.358], [2.676, 8.689, 18.153], [1.042, 6.624, 18.154], [1.042, 5.304, 20.202], [5.015, 6.606, 22.077], [3.902, 4.857, 22.37], [2.489, 10.113, 21.884], [3.536, 4.9, 20.12], [0.94, 3.482, 18.078], [5.472, 6.231, 15.23], [6.904, 1.107, 19.367], [9.313, 9.255, 15.052], [2.672, 1.483, 16.992], [1.707, 6.193, 12.419], [3.454, 2.053, 12.51], [1.088, 8.906, 16.66], [3.677, 3.246, 14.252], [4.501, 0.156, 17.857], [3.827, 8.504, 20.266], [9.776, 6.999, 14.312], [10.176, 2.625, 16.381], [5.352, 8.182, 16.4], [5.453, 2.684, 17.238], [3.559, 1.142, 20.27], [6.044, 3.614, 19.521], [4.739, 9.915, 14.979], [1.529, 5.262, 16.441]]}, "structure_after_r2SCAN": {"cell_angstrom": [10.5, 10.5, 29.0], "elements": "O O O O O O Si O Si Si Si O O O O O Si Si Si O O O O O O Si Si Si O O O Si O O O O Si O O O O Si O O O O Si Si O O Si Si O O Si O O O O O Si Si Si Si O O O Si O O O Si O O Hf O O Hf O Hf O O O Hf O Hf O O O O Hf O Hf Hf Hf Hf O O O O O O Hf O O O Hf O Hf O O O O Hf O O Hf Hf O O O Hf O O Hf O Hf O O O Hf Hf O O O Hf Hf O O O O Hf O O O Gd O O Gd O O Gd Gd O O Ca Ca O O O O Gd Gd", "tags": "1011100110110100010100100110001000010111100100001000111100111110010101012111221222212211122121112112112221111211222212122112211221112212211122211111111111111111111", "positions_angstrom": [[7.92, 2.752, 9.525], [5.072, 6.774, 6.406], [5.49, 3.727, 9.991], [1.904, 3.031, 15.25], [0.274, 8.449, 11.914], [7.881, 7.636, 6.068], [1.552, 8.604, 6.411], [5.526, 6.251, 9.862], [4.524, 5.038, 9.594], [4.148, 9.952, 6.244], [8.012, 0.64, 11.654], [5.97, 8.6, 10.875], [2.979, 3.093, 6.313], [4.099, 5.381, 13.251], [3.766, 5.393, 8.136], [9.77, 1.144, 8.5], [4.413, 2.364, 6.544], [8.276, 10.385, 14.516], [8.202, 1.289, 8.904], [3.358, 5.084, 10.705], [1.189, 4.68, 7.895], [5.832, 3.13, 6.236], [1.761, 0.14, 12.022], [2.469, 7.542, 7.276], [9.342, 5.638, 5.347], [0.607, 6.922, 11.441], [3.279, 0.692, 11.8], [9.357, 4.074, 5.794], [6.7, 7.83, 8.26], [0.802, 9.751, 7.274], [0.943, 6.684, 9.871], [0.252, 5.694, 8.756], [4.373, 0.968, 5.696], [9.897, 6.681, 7.755], [2.63, 5.498, 5.812], [7.987, 6.983, 10.307], [3.447, 0.871, 8.698], [7.115, 2.038, 11.77], [0.59, 9.838, 9.826], [7.6, 4.582, 11.354], [9.734, 6.127, 11.929], [7.42, 2.819, 6.516], [1.883, 1.278, 8.514], [3.722, 7.551, 11.628], [0.444, 3.66, 5.706], [4.423, 2.023, 8.133], [1.805, 4.212, 6.438], [0.62, 0.262, 8.514], [8.547, 1.468, 14.862], [3.784, 10.035, 7.836], [9.432, 7.019, 6.215], [6.34, 7.835, 6.682], [4.279, 10.05, 12.479], [9.631, 4.917, 9.648], [6.528, 7.489, 9.826], [1.181, 7.259, 15.211], [8.34, 2.939, 5.108], [7.462, 1.465, 7.45], [5.404, 8.11, 13.574], [3.716, 0.584, 10.238], [3.29, 6.035, 12.033], [8.691, 5.608, 10.776], [4.898, 8.556, 12.128], [3.541, 6.37, 6.861], [8.438, 3.956, 7.192], [7.754, 0.212, 10.05], [2.795, 9.296, 5.538], [6.921, 3.265, 10.675], [5.598, 9.187, 6.118], [7.618, 10.279, 12.966], [0.24, 7.899, 5.672], [0.423, 10.018, 11.421], [7.715, 3.103, 21.597], [3.888, 4.956, 16.043], [2.472, 6.79, 19.464], [8.788, 6.814, 17.678], [7.715, 10.104, 21.598], [3.876, 1.349, 22.094], [8.196, 3.284, 17.248], [1.211, 6.598, 23.19], [7.759, 1.351, 23.555], [10.243, 6.6, 21.796], [10.242, 3.1, 21.798], [7.95, 3.064, 19.412], [2.506, 4.849, 23.566], [1.212, 3.098, 23.19], [1.04, 8.219, 19.944], [3.447, 3.055, 18.317], [9.139, 1.404, 19.96], [7.758, 4.851, 23.553], [6.466, 3.098, 23.184], [6.653, 8.913, 18.54], [9.129, 4.849, 22.082], [1.91, 3.583, 19.577], [8.177, 5.27, 16.503], [8.23, 10.097, 19.376], [0.065, 1.349, 23.61], [5.298, 1.659, 14.6], [7.045, 10.006, 15.524], [5.319, 1.348, 23.616], [9.913, 4.949, 15.525], [6.318, 5.659, 17.188], [1.212, 10.098, 23.19], [0.064, 4.85, 23.612], [2.465, 6.602, 21.608], [7.739, 6.932, 15.301], [4.77, 4.716, 17.982], [8.936, 4.814, 19.818], [5.06, 1.716, 18.702], [10.241, 10.098, 21.799], [2.529, 10.321, 15.476], [1.17, 0.432, 18.182], [4.99, 10.099, 21.803], [6.465, 6.598, 23.183], [2.506, 1.352, 23.567], [5.318, 8.348, 23.615], [4.666, 8.611, 18.1], [9.129, 1.349, 22.082], [9.003, 9.638, 17.576], [2.464, 3.103, 21.607], [7.716, 6.603, 21.597], [9.956, 6.637, 19.361], [4.052, 6.643, 18.159], [2.506, 8.351, 23.564], [3.878, 8.348, 22.093], [9.001, 8.328, 20.01], [7.602, 8.42, 16.796], [5.318, 4.848, 23.615], [7.758, 8.35, 23.552], [6.877, 4.274, 14.95], [2.098, 9.872, 19.57], [6.81, 2.469, 15.62], [0.064, 8.348, 23.612], [4.99, 3.099, 21.803], [9.668, 0.523, 11.731], [6.466, 10.098, 23.184], [9.129, 8.349, 22.082], [2.642, 8.794, 17.906], [0.994, 6.658, 17.934], [1.023, 5.283, 19.932], [4.99, 6.598, 21.801], [3.876, 4.848, 22.094], [2.464, 10.105, 21.608], [3.522, 4.918, 19.874], [0.949, 3.346, 17.849], [5.487, 6.277, 15.024], [6.902, 1.141, 19.022], [9.476, 9.338, 14.785], [2.488, 1.578, 16.868], [1.702, 6.206, 12.374], [3.431, 2.13, 12.402], [0.948, 9.018, 16.431], [3.779, 3.291, 14.187], [4.545, 0.175, 17.454], [3.768, 8.476, 20.019], [9.749, 7.061, 14.18], [10.176, 2.738, 15.99], [5.392, 8.182, 16.288], [5.404, 2.766, 16.953], [3.574, 1.073, 19.947], [6.034, 3.596, 19.254], [4.704, 10.005, 14.97], [1.568, 5.366, 16.21]]}, "run_times": ["melt and quench of 2 cells with the learned potential PET-MAD, 64 runs (163 atoms): 2,271 to 5,568 s each on 4 vCPUs (AMD EPYC, Intel Xeon).", "r²SCAN relaxation in VASP, 127 runs (163 atoms): 936 to 10,244 s each on 16 vCPUs (AMD EPYC, Intel Xeon).", "HSE06 single point in VASP, 4 runs (163 atoms): 1,462 to 2,427 s each on 16 vCPUs (AMD EPYC, Intel Xeon)."]}